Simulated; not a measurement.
{"formula": "C15H11NS", "space_group": "Cmc2_1", "property": "Bader charges", "method": {"name": "r²SCAN+rVV10, with Bader's analysis of an all-electron density by linearised augmented plane waves (LAPW), on the structure that was relaxed by PAW", "program": "dft", "known_error": "We give no figure for the error by LAPW, which is used since the crystal has a C–C bond under 1.3 Å. How the electrons of a short C–C bond, triple or double, are divided between its two carbons is sensitive to the method and the basis, so those carbons' own charges are less sure than an element's mean."}, "notes": ["Sites are numbered by element in the order of the structure's list, and are given only where an element's atoms differ by 0.05 e or more.", "A Bader charge is not an oxidation state: in a salt it's usually smaller, and in an alloy it also counts how the atoms share the space.", "Our own script averages the atoms' charges, and gives any maximum of the density on a bond between two like atoms of a non-metal or metalloid to those atoms.", "The remaining notes are on the crystal's structure and ground state.", "In a crystal of molecules, the gap in r²SCAN+rVV10 was typically 35 to 45% narrower than by G₀W₀ in our tests."], "structure": {"cell": {"a": 14.487, "b": 10.487, "c": 7.268}, "sites": [["C", "4a", 0, 0.0337, -0.0014], ["C", "4a", 0, 0.0814, 0.5], ["C", "4a", 0, 0.1719, 0.9932], ["C", "8b", 0.085, 0.2762, 0.5036], ["C", "8b", 0.0931, 0.3983, 0.4275], ["C", "8b", 0.1611, 0.2201, 0.588], ["C", "8b", 0.1776, 0.4616, 0.4342], ["C", "8b", 0.2459, 0.2823, 0.5896], ["C", "8b", 0.2543, 0.4026, 0.5114], ["H", "4a", 0, 0.2142, 0.1306], ["H", "8b", 0.0606, 0.208, 0.9199], ["H", "8b", 0.1535, 0.127, 0.6506], ["H", "8b", 0.1832, 0.4438, 0.8748], ["H", "8b", 0.1797, 0.0488, 0.0106], ["H", "8b", 0.1954, 0.2637, 0.1539], ["N", "4a", 0, 0.2097, 0.4912], ["S", "4a", 0, 0.4692, 0.3111]], "relaxed_in": "r²SCAN+rVV10", "starting_structure": "a measured one from the Crystallography Open Database"}, "values": {"mean_charges_e": {"C": 0.04, "H": 0.05, "N": -1.32, "S": 0.17}, "charges_of_unlike_sites_e": {"C1": 0.21, "C2": 0.02, "C3": 0.1, "C4": 0.36, "C5": -0.16, "C6": -0.01, "C7": 0.0, "C8": -0.01, "C9": -0.02}, "mean_basin_volumes_Å3": {"C": 11.0, "H": 6.5, "N": 11.3, "S": 25.3}}, "ground_state": {"method": "r²SCAN+rVV10", "program": "dft", "energy_above_hull_meV_per_atom": 261, "magnetic_order": "none"}, "run_times": {"this_property": ["r²SCAN+rVV10 all-electron LAPW single point with Bader charges (56 atoms, 72 k-points): 7.3 min on 16 vCPUs (Intel Xeon)."]}}